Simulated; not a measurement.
{"formula": "Cs3SnGe2Cl9", "space_group": "P-3m1", "property": "spin–orbit splittings at the band edges", "method": {"name": "r²SCAN with spin–orbit coupling", "program": "dft", "known_error": "In our tests on 11 semiconductors with no atom heavier than tellurium, r²SCAN's split-off energies were typically 5% under the measured ones (in Carrier and Wei, arXiv:cond-mat/0403409), while its gaps are usually too narrow, and its spin splittings have had only one test against measurement (Sakano et al., arXiv:1205.3005)."}, "notes": ["The bands, and so the gap, were made self-consistent with spin–orbit coupling, with no atom moved.", "The crystal has an inversion, which with time reversal keeps every level twofold, so no band's spins are split.", "The remaining notes are on the crystal's structure and ground state.", "With spin–orbit coupling a gap in r²SCAN+rVV10 is usually too narrow, so it needn't be nearer the real one than the gap without."], "caution": "The crystal's structure or ground state is in some doubt; see the notes after the results.", "structure": {"cell": {"a": 7.529, "c": 9.227}, "sites": [["Cs", "1a", 0, 0, 0], ["Cs", "2d", "1/3", "2/3", 0.3285], ["Sn", "1b", 0, 0, 0.5], ["Ge", "2d", "1/3", "2/3", 0.8398], ["Cl", "3e", 0.5, 0, 0], ["Cl", "6i", 0.1718, 0.8282, 0.6735]], "relaxed_in": "r²SCAN+rVV10", "starting_structure": "a calculated one from the Alexandria database"}, "values": {"r²SCAN_gap_without_the_coupling_eV": 0.85, "r²SCAN_gap_with_the_coupling_eV": 0.63, "valence_top_at": "A", "conduction_bottom_at": "A", "valence_spin_splitting_meV": 0, "valence_spin_splitting_coefficient_α_eV_Å": 0, "conduction_split_off_energy_eV": 0.32, "conduction_spin_splitting_meV": 0, "conduction_spin_splitting_coefficient_α_eV_Å": 0}, "ground_state": {"method": "r²SCAN+rVV10", "program": "dft", "energy_above_hull_meV_per_atom": 43, "magnetic_order": "none"}, "notes_on_the_results": {"notes": ["Without the coupling, the conduction edge at A has three levels within 6.5 meV. With it, the second pair of levels there lies 317 meV higher than the first, and the third 322 meV higher. That fits one threefold level which the crystal field has split, with a split-off energy of 319 meV, though the levels' orbitals weren't examined.", "Without the coupling, the valence edge isn't a threefold level that lies clear of the other bands, so it gets no split-off energy.", "The remaining notes are on the crystal's structure and ground state.", "At its size, the gap in r²SCAN+rVV10 is typically 20 to 40% too narrow, by our tests, and can be under half the real one."]}, "run_times": {"this_property": ["r²SCAN single point, 2 runs (15 atoms): 13 s (18 k-points) and 24 s (100 k-points) on 4 vCPUs (Intel Xeon).", "r²SCAN single point with band energies (15 atoms, 4×4×4 k-mesh, bands at 38 k-points): 18 s on 16 vCPUs (Intel Xeon).", "r²SCAN single point with band energies (15 atoms, 4×4×4 k-mesh, bands at 3 k-points): 20 s on 4 vCPUs (Intel Xeon).", "r²SCAN+SOC single point with band energies (15 atoms, 36 k-points, with a search for the band edges over many further k-points): 18 s on 16 vCPUs (Intel Xeon).", "Together these used 13 vCPU-minutes."]}}